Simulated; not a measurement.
{"formula": "Bi2P4O13", "space_group": "C2/c", "property": "point defect", "of": {"defect": "interstitial H"}, "method": {"name": "HSE06 supercell at one k-point, with the atoms held where r²SCAN left them after a search in PBEsol, and corrected for its size", "program": "VASP 6.6.1, with our DFT code for the band gap and the permittivities, and pydefect 0.10.1 for the correction", "known_error": "Hydrogen's levels were 0.09 eV from measured ones on average in eight semiconductors, though in wide gaps it came out deep where a shallow state is also seen."}, "notes": ["Charges from +1 to −1 were calculated, in a supercell of 114 atoms whose images lie 12.0 Å apart. There, at one mean-value k-point, away from Γ, VASP relaxed eleven defect structures with PBEsol, and then, with r²SCAN, the best at each charge that the defect held. A relaxation stops, often at its first step in the second functional, once it is predicted to gain under 4 meV more in the first or 8 meV in the second, and that gain is counted. One that runs out of steps may have up to 50 meV left. The size correction (after Kumagai and Oba) uses a static permittivity of 10.0 to 17.5 by axis.", "Only its likeliest places were calculated, so a lower one may have been missed. Only the nearest neighbours are listed, so longer bonds may be left out.", "In such a compound of Bi, HSE06's gap may be too wide as well as too narrow, and the levels' depths err with it.", "The remaining notes are on the crystal's structure and ground state.", "With spin–orbit coupling a gap in r²SCAN is usually too narrow, so it needn't be nearer the real one than the gap without."], "values": {"host_band_gap_eV": 6.33, "stable_charges": [1, -1], "transition_levels": [{"charges": "+1/-1", "above_valence_band_eV": 4.06, "below_conduction_band_eV": 2.27}]}, "structure": {"cell": {"a": 12.035, "b": 6.906, "c": 13.291, "beta": 106.4}, "sites": [["Bi", "8f", 0.1963, -0.0003, 0.0597], ["P", "8f", 0.0105, 0.3569, 0.3632], ["P", "8f", 0.2303, 0.4942, 0.1592], ["O", "4e", 0, 0.267, 0.25], ["O", "8f", 0.0018, 0.1941, 0.4343], ["O", "8f", 0.0966, 0.4994, 0.1569], ["O", "8f", 0.112, 0.4926, 0.3935], ["O", "8f", 0.1999, 0.0061, 0.7272], ["O", "8f", 0.2476, 0.1802, 0.9025], ["O", "8f", 0.249, 0.3276, 0.5988]], "relaxed_in": "r²SCAN", "starting_structure": "a measured one from the Crystallography Open Database"}, "ground_state": {"method": "r²SCAN", "program": "our DFT code", "energy_above_hull_meV_per_atom": 0, "magnetic_order": "none"}, "notes_on_the_results": {"notes": ["VASP then ran HSE06 on three of the defect's structures and on the perfect cell, with the atoms held. Those are the states that were stable in r²SCAN or might become so, and the hybrid hasn't tested any other charge. The valence-band top is the perfect cell's highest level, moved by r²SCAN's step from its k-point to the true top, and the gap of 6.3 eV is HSE06's by our DFT code. These values leave out spin–orbit coupling, which narrows the ground state's gap by 1.00 eV.", "As the Fermi level rises through the gap, the defect's charge goes from +1 to −1. (+1/−1) lies 4.06 eV above the valence-band top and 2.27 eV below the conduction-band bottom. It takes more than one electron at once (negative U), and there the charge 0 lies 0.40 eV higher.", "Counting from the valence-band top, the study from r²SCAN's energies, in the same gap, has (+1/−1) at 4.00 eV.", "At a charge of +1, it has 1 O at 0.98 Å. At a charge of −1, it has 1 Bi at 1.85 Å.", "The remaining notes are on the crystal's structure and ground state.", "Without spin–orbit coupling, a wide gap in r²SCAN of an oxide of Bi is typically within about 10% of the measured edge of absorption."]}, "run_times": {"this_property": ["Our DFT code, r²SCAN single point (38 atoms, 24 k-points): 23 s on 4 vCPUs (AMD EPYC).", "Our DFT code, r²SCAN single point (38 atoms, 72 k-points): 15 s on 16 vCPUs (AMD EPYC).", "Our DFT code, HSE06 single point with band energies (38 atoms, 15 k-points, bands at 5 k-points): 4.8 min on 16 vCPUs (AMD EPYC).", "Our DFT code, r²SCAN single point with band energies (38 atoms, 50 k-points, bands at 4 k-points): 34 s on 4 vCPUs (Intel Xeon 6975P-C).", "Our DFT code, r²SCAN DFPT Γ-point phonons, permittivity and Born charges with their ground state (38 atoms, 24 k-points, further k-points of its own for the field's response): 2.4 min on 16 vCPUs (AMD EPYC).", "pydefect, finite-size charge corrections, 13 runs: 2 to 3 s each on 4 vCPUs, summing to 29 s.", "Its runs, timed or not, include those on the perfect crystal, and the semilocal search for the defect's structures."]}}